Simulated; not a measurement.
{"title": "On amorphous SiO₂ with 1.4 free OH per nm², one Si atom takes 1 HCOO", "sort": "removal by an acid", "process": "A model of a step in thermal atomic layer etching. Materials and reagents are varied systematically, so this pair needn't be a known or workable etch.", "surface": "amorphous SiO₂ with 1.4 free OH per nm². The reacting atom is one of the top Si atoms, chosen for its low coordination. It starts with 4 O as neighbours.", "notation": "Each energy is that of its equation's right side less the left, so it's negative where energy is released. What isn't in square brackets is a gas.", "series": [{"series": "On oxides, a metal atom takes 1 HCOO", "what_changes": "the surface", "here": "amorphous SiO₂ with 1.4 free OH per nm²"}, {"series": "On amorphous SiO₂ with 1.4 free OH per nm², one Si atom takes 1 of an anionic ligand", "what_changes": "the ligand", "here": "HCOO"}, {"series": "On amorphous SiO₂ with 1.4 free OH per nm², one Si atom takes one HCOO after another", "what_changes": "their number", "here": 1}], "method": {"slab": "The slab was cut from a glass that the learned potential PET-MAD-S 1.6 quenched from the melt, and that r²SCAN+rVV10 relaxed to zero stress. Its lower part is held, and the cut bonds there are capped with H or OH. That potential chose which silanols to condense, and annealed the top, and r²SCAN+rVV10 then chose among several forms. For this record DFT relaxed all but the 34 held atoms of the slab's 95 (Si₂₉H₈O₅₈), in a periodic cell of 12.05 by 12.04 Å at 91° (1.45 nm²) that is 30 Å high.", "dft": "Plane-wave PAW DFT in our DFT code, with a cutoff of 570 eV (around which the plane waves fade out), the Γ point alone, Gaussian smearing of 0.02 eV and a dipole correction. Each gas is one molecule in a box, at the same cutoff. Structures were converged on r²SCAN+rVV10's own forces, to 0.03 eV/Å unless a doubt says otherwise, by our optimiser, in which a learned potential only chooses the next point. Each energy is then a single point with a search for lower electronic states, magnetic ones included. The values in HSE06-D3(BJ), rev-vdW-DF2, RPBE and ωB97M-V are such single points on r²SCAN+rVV10's structures, and not those methods' own minima or saddles. RPBE has no dispersion term, so can put a state that dispersion binds, as it does a large adsorbed molecule, far too high.", "search": "Each changed surface was searched with the potential PET-MAD-S 1.6, learned from r²SCAN without spin, with D3(BJ) added, in 480 relaxations from random starts, short hot dynamics, ligands placed anew, hops of anions and hops of protons. Only forms in which every ligand is whole and bonded to the reacting atom, and no other metal atom has moved by over 1.6 Å, were counted. None was counted in which a bridge between two other Si has opened. Those counts include a deeper search, from new starts and with more moves of anions, for the surface with 1 HCOO on its Si atom and 1 H on its O atoms. Molecules' shapes and spins were searched with the learned potential OrbMol-v2. DFT relaxed the lowest one or few of each, and its own lowest is given. A lower form may exist."}, "known_errors": ["This sort missed our check against whether acetylacetone etches oxide powders continuously, a little or not at all, which tests only an order. Over 9 cases, the energy of an atom's whole removal from one flat face in r²SCAN+rVV10 put 7 of 20 like pairs (35%) in the measured order, where the mark was 75% and chance gives 50%. So these energies alone don't tell which oxides an acid etches. No other acid was tested. Split afterwards, 4 of 6 pairs of one valence were right, but only 3 of the other 14. The likely reason is that these energies lack the entropy of the gas that is used up, and so favour a metal that takes more ligands.", "A search with twice the effort and another seed led DFT to a form of one of the changed surfaces over 0.1 eV lower in 11 of 46 repeated cases (by up to 1.33 eV). Those repeats were made without any deeper search. On halides, slabs with 1.5 to 2.1 times the atoms changed 12 cases' energies by 0.076 eV on average (2.1% of their mean size), and by at most 0.22. VASP, on the same structures and where it found the same total moments, changed 26 cases' energies by 0.035 eV on average (1.3% of their mean size), and by at most 0.18. A finer k-mesh changed 24 cases' energies by 0.007 eV on average (0.2% of their mean size), and by at most 0.08.", "With two or more ligands on the atom, one search alone can miss a far lower form. ", "Molecules and crystals passed our check of the changes between like cases, against measured or tabulated enthalpies, which include the vibrations that these energies lack. r²SCAN+rVV10's mean errors, with their shares of the enthalpies' mean size, were 0.17 eV (5%) for 19 sublimations of halides, 0.10 eV (9%) for 13 gaseous dimers and adducts, 0.31 eV (33%) for 9 gas reactions that each exchange two to four F for Cl (half of it from InF₃ alone) and 0.33 eV (35%) for 4 reactions that form gaseous acetylacetonates. In the first two groups its values mostly lie above the enthalpies. On r²SCAN+rVV10's structures the four shares were 4, 8, 50 and 52% in HSE06-D3(BJ); 11, 10, 39 and 46% in rev-vdW-DF2; 43, 42, 41 and 53% in RPBE; 4, 5, 35 and 24% in ωB97M-V.", "Energies are electronic ones, extrapolated to no smearing, with no zero-point, thermal or entropy terms and no spin–orbit coupling. They hold for this slab and coverage, and the slab's size wasn't varied for this case.", "These are differences between minima. No barrier was calculated, nor any decomposition of the ligands, and each gas is the one written molecule, though some would condense or form larger ones."], "doubts": ["This is one patch of 1.5 nm² of one glass, whose sites differ from each other and from other patches'. It has strained small rings, and hollows about 5 Å deep. Its two silanols are a vicinal pair, with no hydrogen bond. One top Si is strongly flattened, and may be unusually reactive.", "The reacting Si is in a strained three-membered ring, so it's probably more reactive than most of a silica surface."], "values": [{"quantity": "energy to take up the last ligand from its acid", "definition": "[the starting surface] + HCOOH → [the surface with 1 HCOO on its Si atom and 1 H on its O atoms]", "eV": {"r²SCAN+rVV10": -1.78, "HSE06-D3(BJ)": -1.76, "rev-vdW-DF2": -1.5, "RPBE": -0.82, "ωB97M-V": -1.67}, "agreement": "The 4 methods with dispersion agree on the sign, and span 0.28 eV, or 16% of r²SCAN+rVV10's value. RPBE, without dispersion, has the same sign as r²SCAN+rVV10."}], "notes": ["In the search for the surface with 1 HCOO on its Si atom and 1 H on its O atoms, the learned potential met a form 0.19 eV below its own lowest, in which a ligand broke up or bonded to another atom than a metal's, and which DFT didn't calculate. That form was passed over, so the state may be metastable."], "states": {"about": "All of these are r²SCAN+rVV10's, unless a key names another method. An atom's number is its place in the cell, and a bonded neighbour is any atom within about 1.3 times the sum of the covalent radii. A slab's gap and edges are those of the whole thin slab at its k-points, surface states and underside included, so they aren't the material's own. The dipole is the whole cell's, and is positive where its positive end is on top. Numbers differ from state to state. Positions are those of the reacting atom, its ligands and their bonded neighbours, or of the atoms around a vacancy, with the vacuum along +z.", "each": [{"state": "the starting surface", "formula": "Si₂₉H₈O₅₈", "bonded_neighbours_Å": {"Si79": "O94 1.62, O70 1.62, O68 1.65, O80 1.67"}, "bonds_that_tie_it_to_the_surface_Å": {"Si79": [1.62, 1.65, 1.67]}, "bader_charges_e": {"Si79": 3.34}, "gap_eV": {"r²SCAN+rVV10": 5.78, "HSE06-D3(BJ)": 6.88}, "band_edges_from_the_vacuum_eV": {"r²SCAN+rVV10": {"highest_filled": -7.85, "lowest_empty": -2.07}, "HSE06-D3(BJ)": {"highest_filled": -8.77, "lowest_empty": -1.89}}, "dipole_e_Å": -0.31, "positions_Å": "O68 11.74 6.12 13.35; O70 9.80 6.16 15.10; Si79 11.40 6.35 14.95; O80 12.15 7.78 15.38; O94 12.05 5.18 15.87"}, {"state": "the surface with 1 HCOO on its Si atom and 1 H on its O atoms", "formula": "Si₂₉CH₁₀O₆₀", "other_starts_relaxed_by_dft_lie_higher_by_eV": [0.03, 0.03, 0.16], "bonded_neighbours_Å": {"Si79": "O70 1.60, O94 1.61, O68 1.62, O98 1.67", "H100": "O80 0.98"}, "bonds_that_tie_it_to_the_surface_Å": {"Si79": [1.6, 1.62]}, "ligands'_bonds_to_metal_atoms_Å": ["HCOO: O98–Si79 1.67"], "rise_from_its_starting_place_Å": -0.24, "bader_charges_e": {"Si79": 3.34, "O96": -1.23, "O98": -1.43, "sum over the ligands": -0.84}, "gap_eV": {"r²SCAN+rVV10": 5.9, "HSE06-D3(BJ)": 7.16}, "band_edges_from_the_vacuum_eV": {"r²SCAN+rVV10": {"highest_filled": -8.01, "lowest_empty": -2.11}, "HSE06-D3(BJ)": {"highest_filled": -8.93, "lowest_empty": -1.77}}, "dipole_e_Å": -0.41, "positions_Å": "O68 11.63 6.04 13.25; O70 9.64 4.86 14.59; Si79 10.99 5.71 14.71; O80 12.76 8.41 16.11; O94 10.61 7.01 15.57; O96 13.31 5.90 16.92; C97 12.97 4.85 16.43; O98 12.08 4.69 15.46; H99 13.40 3.89 16.74; H100 13.10 7.61 16.54"}, {"state": "HCOOH", "formula": "CH₂O₂", "bonded_neighbours_Å": {"H1": "O2 0.97"}, "bader_charges_e": {"H1": 0.59, "O4": -1.21}}]}, "run_times": ["r²SCAN+rVV10 relaxation in our DFT code, with the learned potential PET-MAD choosing the steps, 5 runs (95 to 100 atoms): 38 to 181 s each on 16 vCPUs (AMD EPYC, Intel Xeon).", "r²SCAN+rVV10 single point in our DFT code, with a search for lower electronic states, 5 runs (95 to 100 atoms): 53 to 162 s each on 16 vCPUs (AMD EPYC, Intel Xeon).", "search for low forms with the learned potential PET-MAD and D3(BJ), 5 runs (95 to 100 atoms): 1,976 to 6,068 s each on 16 vCPUs (AMD EPYC, Intel Xeon).", "rev-vdW-DF2 single point in our DFT code, with a search for lower electronic states, 2 runs (95 to 100 atoms): 65 to 82 s each on 16 vCPUs (AMD EPYC, Intel Xeon).", "RPBE single point in our DFT code, with a search for lower electronic states, 2 runs (95 to 100 atoms): 34 to 176 s each on 16 vCPUs (AMD EPYC, Intel Xeon).", "HSE06-D3(BJ) single point in our DFT code, with a search for lower electronic states (95 atoms): 17 s on one H200.", "ωB97M-V single point in our DFT code, with a search for lower electronic states (95 atoms): 24 s on one H200.", "HSE06-D3(BJ) single point in our DFT code, with a search for lower electronic states (100 atoms): 14 s on one H100.", "ωB97M-V single point in our DFT code, with a search for lower electronic states (100 atoms): 26 s on one H100.", "search for a molecule's low forms with the learned potential OrbMol-v2 (5 atoms): 11 s on 8 vCPUs (AMD EPYC).", "r²SCAN+rVV10 relaxation of a molecule in our DFT code, with the learned potential OrbMol-v2 choosing the steps (5 atoms): 16 s on 16 vCPUs (AMD EPYC).", "r²SCAN+rVV10 single point of a molecule in our DFT code, with a search for lower electronic states (5 atoms): 40 s on 8 vCPUs (AMD EPYC).", "rev-vdW-DF2 single point of a molecule in our DFT code, with a search for lower electronic states (5 atoms): 21 s on 8 vCPUs (AMD EPYC).", "RPBE single point of a molecule in our DFT code, with a search for lower electronic states (5 atoms): 13 s on 8 vCPUs (AMD EPYC).", "HSE06-D3(BJ) single point of a molecule in our DFT code, with a search for lower electronic states (5 atoms): 28 s on 8 vCPUs (AMD EPYC).", "ωB97M-V single point of a molecule in our DFT code, with a search for lower electronic states (5 atoms): 72 s on 8 vCPUs (AMD EPYC)."]}